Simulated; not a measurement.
{"formula": "HfTi2Ni3PdAs4", "space_group": "Pm", "property": "plasma frequency and Fermi velocity", "method": {"name": "r²SCAN", "program": "The DFT code and BoltzTraP2 26.3.1", "known_error": "In our tests on 28 metals, its plasma frequencies missed the measured ones by 13% in the median and were mostly too high, most of all in the magnets Fe and FeSn, at 1.7 and 2.6 times the measured."}, "notes": ["BoltzTraP2 interpolated the bands from 893 irreducible k-points. The sums over the Fermi surface are at 300 K, without spin–orbit coupling. The plasma frequency is Drude's, unscreened. All electrons are taken to have one mean free path λ, which isn't calculated. Correlations that make electrons heavier are left out."], "caution": "Some of these results are doubtful; see the notes after them.", "values": {"plasma_frequency_eV": 0.95, "rms_fermi_velocity_1e5_m_per_s": 1.87, "resistivity_times_mean_free_path_1e-16_ohm_m2": 111, "lowest_plasma_frequency_eV": 0.64, "highest_plasma_frequency_eV": 1.16, "resistivity_times_mean_free_path_along_best_axis_1e-16_ohm_m2": 74.9, "resistivity_times_mean_free_path_along_worst_axis_1e-16_ohm_m2": 232}, "structure": {"cell": {"a": 6.269, "b": 3.739, "c": 7.236, "beta": 90.72}, "sites": [["Hf", "1a", 0, 0, 0], ["Ti", "1b", 0.0663, 0.5, 0.3708], ["Ti", "1b", 0.5552, 0.5, 0.5036], ["Ni", "1a", 0.3797, 0, 0.25], ["Ni", "1b", 0.161, 0.5, 0.748], ["Ni", "1b", 0.6687, 0.5, 0.1316], ["Pd", "1a", 0.8925, 0, 0.6257], ["As", "1a", 0.2917, 0, 0.575], ["As", "1a", 0.7633, 0, 0.3056], ["As", "1b", 0.2984, 0.5, 0.0624], ["As", "1b", 0.7396, 0.5, 0.8175]], "relaxed_in": "r²SCAN", "starting_structure": "a calculated one from the Open Quantum Materials Database"}, "ground_state": {"method": "r²SCAN", "program": "dft", "energy_above_hull_meV_per_atom": 30, "magnetic_order": "none"}, "notes_on_the_results": {"notes": ["The plasma frequency is 1.16 eV along b, 0.98 at 18° from the normal to the ab plane and 0.64 at 18° from a, with a root mean square of 0.95. On their own k-mesh, these sums have 0.15 states per eV and atom at the Fermi level.", "The resistivity times λ is 74.9 × 10⁻¹⁶ Ω m² along b, 108 at 19° from the normal to the ab plane and 232 at 19° from a, with a harmonic mean of 111.", "In this method it has few carriers, whose number rests on a slight overlap of the bands, so these figures are only rough."]}, "run_times": {"this_property": ["r²SCAN single point with band energies, 5 runs (11 atoms, 256 k-points): from 14 s (bands at 124 k-points) to 47 s (bands at 893 k-points) on 16 vCPUs, summing to 2.8 min.", "BoltzTraP2, band interpolation and Boltzmann transport, 3 runs (11 atoms, 5 bands): from 3 s (124 irreducible k-points) to 6 s (893 irreducible k-points) on 4 vCPUs (Intel Xeon), summing to 12 s.", "Together these used 46 vCPU-minutes."]}}